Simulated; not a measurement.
{"formula": "Hf3FeIr2", "space_group": "Cmmm", "property": "electric field gradients and quadrupole couplings", "method": {"name": "r²SCAN", "program": "dft", "known_error": "In our tests on 74 crystals, none a known magnet or with a U, 83 quadrupole couplings lay typically 10% from the measured ones, but small ones can be far off, and in four salts with nearly degenerate d orbitals Fe's Mössbauer splittings were mostly 1.6 to 3 times too large."}, "notes": ["Spin–orbit coupling is left out, which can move the gradients at and beside Hf and Ir. In our tests it moved some heavy elements' by next to nothing, and Bi's in Bi₂Se₃ by over half.", "The gradients are those of the magnetic state, whose order, uneven filling of the orbitals or slight distortion can give a site a gradient or an asymmetry that the structure's symmetry forbids. An NQR line leaves out the hyperfine field of that order, which would split it.", "The remaining notes are on the crystal's structure and ground state.", "r²SCAN puts the magnetic metals Cr, Fe and Co too low in energy beside many of their compounds, so one that has been made can seem unstable, most of all where that element is among its competing phases.", "r²SCAN can give a metal moments that are too large, or that the real one lacks, and can choose the wrong order."], "caution": "Some of these results are doubtful; see the notes after them.", "structure": {"cell": {"a": 4.563, "b": 13.696, "c": 6.5}, "sites": [["Hf", "4k", 0, 0, 0.2459], ["Hf", "8n", 0, 0.3308, 0.2425], ["Fe", "4i", 0, 0.1648, 0], ["Ir", "2b", 0.5, 0, 0], ["Ir", "2c", 0.5, 0, 0.5], ["Ir", "4j", 0, 0.1653, 0.5]], "relaxed_in": "r²SCAN", "starting_structure": "a calculated one from the Alexandria database"}, "values": {"sites": null}, "ground_state": {"method": "r²SCAN", "program": "dft", "energy_above_hull_meV_per_atom": 49, "magnetic_order": "ferromagnetic"}, "notes_on_the_results": {"notes": ["The gradients are for atoms at rest. Vzz is the tensor's principal value of largest size, in 10²¹ V/m², and η its asymmetry. C_Q is the size of eQVzz/h, for ¹⁹¹Ir, which has spin 3/2 and Q = +816 mb (Stone, IAEA, INDC(NDS)-0833, 2021). A site's number counts its element's sites in the structure's order. None is given as a value, since a gradient at Ir didn't settle.", "At Ir1, Vzz = +19.5 along c and η = 0.11, so ¹⁹¹Ir has C_Q = 385 MHz and its NQR line at 193 MHz.", "The gradient at Ir2 didn't settle, since its Vzz of about −0.96 changes by 0.25 on a coarser mesh of k-points.", "At Ir3, Vzz = −15.7 along c and η = 0.06, so ¹⁹¹Ir has C_Q = 309 MHz and its NQR line at 155 MHz.", "By Löwdin's projections, Ir1's d orbitals hold 7.92 electrons, and dxy + dx²−y² − (dxz + dyz)/2 − dz² is −0.05, with z along the axis of Vzz; Ir3's d orbitals hold 7.98 electrons, and dxy + dx²−y² − (dxz + dyz)/2 − dz² is +0.04, with z along the axis of Vzz. These counts move charge from anions to cations, so they compare only between sites with like neighbours, and to about 0.03 electron. A positive imbalance makes Vzz more positive, but uneven p orbitals, which aren't counted, often outweigh it.", "Vzz at other sites: Hf1 −0.86, Hf2 +2.03 (with η = 0.83, so of unsure sign), Fe +1.05.", "At another element's site that isn't called unsure, a coarser mesh of k-points may change the gradient by up to a quarter, or by 0.04 × 10²¹ V/m² where it is small."]}, "run_times": {"this_property": ["r²SCAN single point with electric field gradients, 2 runs (12 atoms, spin-polarised, 800 eV cutoff): 6.3 min (432 k-points) and 6.9 min (900 k-points) on 16 vCPUs (Intel Xeon).", "r²SCAN single point (12 atoms, 432 k-points, spin-polarised): 3.1 min on 16 vCPUs (Intel Xeon).", "Together these used 4.4 vCPU-hours."]}}